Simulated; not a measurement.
{"formula": "BaScAs", "space_group": "P4/nmm", "property": "a calculation that gave no result", "of": {"calculation": "the spins' linear response", "settings": {"transition": "Curie", "functional": "r2SCAN"}}, "method": {"name": "the spins' linear response, for the crystal as relaxed in r²SCAN+rVV10", "program": "dft"}, "notes": ["The remaining notes are on the crystal's structure and ground state.", "r²SCAN+rVV10 can give a metal moments that are too large, or that the real one lacks, and can choose the wrong order."], "structure": {"origin_choice": 2, "cell": {"a": 4.342, "c": 10.506}, "sites": [["Ba", "2c", 0.25, 0.25, 0.3081], ["Sc", "2a", 0.75, 0.25, 0], ["As", "2c", 0.25, 0.25, 0.8338]], "relaxed_in": "r²SCAN+rVV10", "starting_structure": "a calculated one from the Alexandria database"}, "ground_state": {"method": "r²SCAN+rVV10", "program": "dft", "energy_above_hull_meV_per_atom": 27, "magnetic_order": "ferromagnetic"}, "notes_on_the_results": {"notes": ["The calculation in r²SCAN gave no ordering temperature. The response couldn't be completed, as happens where a moment dies on the finer mesh or the state is unstable, so there are no values."]}, "run_times": {"this_calculation": ["r²SCAN single point (6 atoms, 72 k-points, spin-polarised, light settings): 14 s on 4 vCPUs (AMD EPYC).", "r²SCAN single point with exchange couplings, stopped by an error (6 atoms, 432 k-points, spin-polarised): 2.8 min on 16 vCPUs (AMD EPYC).", "Together these used 45 vCPU-minutes."]}}